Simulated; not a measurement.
{"formula": "Na2Pd(SO4)2", "space_group": "P-1", "property": "Bader charges", "method": {"name": "r²SCAN, with Bader's analysis of the density", "program": "our DFT code", "known_error": "In our tests on over 100 crystals, our DFT code's and VASP's mean charges of an element differed by 0.01 e in the median, and by about 0.3 e at most, in perchlorates, where our DFT code's match a calculation with all the electrons."}, "notes": ["Sites are numbered by element in the order of the structure's list, and are given only where an element's atoms differ by 0.05 e or more.", "A Bader charge is not an oxidation state: in a salt it's usually smaller, and in an alloy it also counts how the atoms share the space.", "Our own script averages the atoms' charges, and gives any maximum of the density on a bond between two like atoms of a non-metal or metalloid to those atoms.", "The remaining notes are on the crystal's structure and ground state.", "In our tests on compounds of Rh, Ir, Pd, Pt or Au with oxygen or a halogen, the gap in r²SCAN was typically 30 to 50% narrower than HSE06's, which may itself be too wide."], "values": {"mean_charges_e": {"Na": 0.91, "Pd": 1.02, "S": 4.05, "O": -1.37}, "charges_of_unlike_sites_e": {"O1": -1.42, "O2": -1.31, "O3": -1.31, "O4": -1.44}, "mean_basin_volumes_Å3": {"Na": 8.9, "Pd": 19.0, "S": 3.5, "O": 16.0}}, "structure": {"cell": {"a": 4.789, "b": 5.903, "c": 6.875, "alpha": 75.34, "beta": 87.02, "gamma": 70.38}, "sites": [["Na", "2i", 0.3148, 0.2783, 0.3081], ["Pd", "1a", 0, 0, 0], ["S", "2i", 0.3796, 0.3114, 0.7843], ["O", "2i", 0.216, 0.5691, 0.6863], ["O", "2i", 0.2417, 0.2267, 0.9809], ["O", "2i", 0.3189, 0.6918, 0.1553], ["O", "2i", 0.4059, 0.1416, 0.6578]], "relaxed_in": "r²SCAN", "starting_structure": "a calculated one from the Open Quantum Materials Database"}, "ground_state": {"method": "r²SCAN", "program": "our DFT code", "energy_above_hull_meV_per_atom": 0, "magnetic_order": "none"}, "notes_on_the_results": {"notes": ["The basins leave out 3% of the cell, where the density is under 0.001 electrons per bohr³."]}, "run_times": {"this_property": ["Our DFT code, r²SCAN single point with Bader charges (13 atoms, 240 k-points): 8 s on 16 vCPUs (Intel Xeon)."]}}